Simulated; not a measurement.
{"formula": "K4Mg3MnF12", "space_group": "Im-3m", "property": "electric field gradients and quadrupole couplings", "method": {"name": "r²SCAN+U (U = 1.7 eV on Mn)", "program": "dft", "known_error": "In our tests on 74 crystals, none a known magnet or with a U, 83 quadrupole couplings lay typically 10% from the measured ones, but small ones can be far off, and in four salts with nearly degenerate d orbitals Fe's Mössbauer splittings were mostly 1.6 to 3 times too large."}, "notes": ["The gradients are for atoms at rest. Vzz is the tensor's principal value of largest size. A coupling is the size of eQVzz/h, for the isotope's tabulated quadrupole moment Q (Stone, IAEA, INDC(NDS)-0833, 2021). A site's number counts its element's sites in the structure's order.", "The gradients are those of the magnetic state, whose order, uneven filling of the orbitals or slight distortion can give a site a gradient or an asymmetry that the structure's symmetry forbids. Where it makes a site's atoms differ, the largest is given. An NQR line leaves out the hyperfine field of that order, which would split it.", "The remaining notes are on the crystal's structure and ground state.", "In our tests on five chlorides and bromides, the gap in r²SCAN with a U was up to 1.5 eV too narrow. We have tested no fluoride, whose gap may be several eV too narrow.", "r²SCAN+U can choose the wrong magnetic order, or give one to a crystal that really has none."], "caution": "The crystal's structure or ground state is in some doubt; see the notes after the results.", "structure": {"cell": {"a": 8.07}, "sites": [["K", "8c", 0.25, 0.25, 0.25], ["Mg", "6b", 0, 0.5, 0.5], ["Mn", "2a", 0, 0, 0], ["F", "12d", 0.25, 0, 0.5], ["F", "12e", 0.2585, 0, 0]], "relaxed_in": "r²SCAN+U (U = 1.7 eV on Mn)", "starting_structure": "a calculated one from the Alexandria database"}, "values": {"sites": {"K": {"Vzz_1e21_V_per_m2": 0.5, "asymmetry": 0.0, "isotope": "39K", "quadrupole_coupling_size_MHz": 0.724, "highest_NQR_line_MHz": 0.362}, "Mg": {"Vzz_1e21_V_per_m2": -0.76, "asymmetry": 0.0, "Vzz_axis": "along ⟨100⟩ (towards a neighbouring F)", "isotope": "25Mg", "quadrupole_coupling_size_MHz": 3.64, "highest_NQR_line_MHz": 1.09}, "Mn": {"Vzz_1e21_V_per_m2": 0.0}, "F1": {"Vzz_1e21_V_per_m2": 4.5, "asymmetry": 0.0}, "F2": {"Vzz_1e21_V_per_m2": 4.97, "asymmetry": 0.0}}}, "ground_state": {"method": "r²SCAN+U", "program": "dft", "energy_above_hull_meV_per_atom": 3, "magnetic_order": "ferromagnetic", "kind_of_order_is_decided_in_this_method": false}, "notes_on_the_results": {"notes": ["Among the atoms of Mg, Vzz lies along 3 different directions.", "The remaining notes are on the crystal's structure and ground state.", "The magnetic order is undecided, since the lowest states are too close to rank with confidence.", "The gap depends on the order: in r²SCAN+U and on the same k-points, another state, with opposed spins and no net moment, has a gap that is 0.13 eV wider."]}, "run_times": {"this_property": ["r²SCAN+U single point with electric field gradients (20 atoms, 6×6×6 k-mesh, spin-polarised): 30 s on 4 vCPUs (AMD EPYC)."]}}